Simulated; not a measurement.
{"what": "The passage of one B atom through monolayer 1H-MoS₂ with no defect.", "series": ["Non-metal atoms through monolayer 1H-MoS₂ with no defect (the atom changes)", "B atoms through openings in monolayer 1H-MoS₂ (the opening changes)", "B atoms through sheets with no defect (the sheet changes)"], "method": "Plane-wave PAW DFT in VASP 6.6.1, with Gaussian smearing of 0.01 eV, and a correction of the energy for the cell's dipole. Structures, and every value that names no other method, are from r²SCAN+rVV10 on Γ alone, at its own lattice constant. Structures, paths and vibrations are on quicker settings (450 eV, coarser grids and softer datasets), and the values under energies are single points at 500 eV. At each minimum and top the next lower total moment was tried too. So was the next higher, if the free guest and the empty sheet have that much, if moments were opposed, or if the gap for turning a spin was under 1.2 eV. Where a low-lying state had two or more unpaired electrons on separate atoms, one start with those opposed was tried as well. The values of HSE06+D3(BJ), rev-vdW-DF2, RPBE+D3(0) are single points at those structures, from r²SCAN+rVV10's lowest spin state and any of another total within 0.4 eV, and not their own minima or saddles. D3 is added by the library dftd3, with no three-body term. Each value under energies includes the change that r²SCAN+rVV10 gave on a shifted 2×2 k-mesh. The periodic cell is neutral, with one guest, and the sheet free-standing, with no substrate or field. Spin is collinear, with no spin–orbit coupling. Energies are static, with no zero-point or thermal terms, except where they say so.", "search": "The learned potential PET-MAD-S 1.6 proposed the structures: it dropped the atom on up to ten spots of each face (or of one, where they're alike) and put it at 16 random places in the sheet, all within 2.4 Å of the cell's middle, and relaxed 13 ways through, of which 2 had their minima relaxed in DFT. The minima and tops given here were then relaxed in r²SCAN+rVV10, with every atom free and the cell fixed, by our own optimiser. A hop's images were roughly relaxed across it, each with a spring to its proposed place, and its saddle was then converged with no spring. A saddle's order was tested only in the guest's own vibrations. The atom was also dropped on any of the usual sites that those lacked in r²SCAN+rVV10 itself, and straight over the potential's best landing if that lay within the sheet and no other drop had reached it. The path is the lowest over all those hops, which may be joined through copies by symmetry. Hops that looked far lower than the highest weren't climbed. No path was tried on which the atom stays behind in place of one of the sheet's, or carries one away, so a lower route may exist.", "lab_check": "This kind missed its only measured barrier: r²SCAN+rVV10 gives 4.2 eV for H through flat graphene, four times the 1.0 eV that one lab infers for it (Sun et al., arXiv:1912.09220), perhaps of another process. H's binding to graphene is within 3% of a value inferred from its lifetime on graphite, and Si's bond in graphene's vacancy within 4% of its imaged length. Six of seven observed sites or moments are right. The exception is H on h-BN, which is seen on B in a thin film, and here rests unbonded. Nothing is checked for the chalcogenides, or for a barrier at a defect.", "known_errors": "The search can miss a lower path or minimum. Two random cases that were searched again, harder and from another seed, gave the same within 1 meV, which is too few to say how often. The cell's size is still untested for atoms. The other functionals are at the main one's lattice constant, so part of their spread is strain. In graphene and h-BN, RPBE gains about 0.8 eV for each Å by which the sheet's bonds lengthen in all, which can be most of a low barrier, and rev-vdW-DF2 a third of that. ", "definitions": "A minimum counts if the guest has pulled none of the sheet's atoms from its place, or else only where no other was found. A landing is the lowest such one that an atom dropped from that side relaxed into, which can lie within the sheet, or any lower one on the paths at over 2.1 Å from the middle on that side, if the way from there has the same top. A barrier is the path's top over that landing, so it leaves out the energy to get away again afterwards. The binding energy is the free atom's and the empty sheet's, less that of the deepest minimum that counts, which needn't lie on the path. A height is over the sheet's middle plane, as that lies about the atom.", "empty_sheet": {"cell": "Mo27S54", "lattice_constant_A": 3.176, "faces_are_alike": true, "widest_straight_channel_radius_to_the_nuclei_A": 1.83, "cell_moment_muB": 0, "gap_between_the_cells_levels_at_Γ_eV": {"r²SCAN+rVV10": 1.78, "HSE06+D3(BJ)": 2.17}}, "free_atom_moment_muB": {"r²SCAN+rVV10": 1.0, "HSE06+D3(BJ)": 1.0, "rev-vdW-DF2": 1.0, "RPBE+D3(0)": 1.0}, "outcome": "In r²SCAN+rVV10 the top lies 2.0 eV under the free atom, so the barrier and any rate are only those of moving between two bound sites, and not of getting free. The top isn't a saddle, but the lowest point nearby at which the states of 1 and 3 μB cross in r²SCAN+rVV10, so this path changes its total spin there, and no rate is given. Only those two were calculated there. Each functional's energy is the mean of the two, with the weights at which r²SCAN+rVV10's forces cancel, and the top's moments, gaps and charge are those of the state of 1 μB.", "energies": {"barrier_from_above_eV": {"r²SCAN+rVV10": 0.77, "HSE06+D3(BJ)": 0.68, "rev-vdW-DF2": 0.72, "RPBE+D3(0)": 0.84}, "binding_energy_eV": {"r²SCAN+rVV10": 2.79, "HSE06+D3(BJ)": 2.95, "rev-vdW-DF2": 2.68, "RPBE+D3(0)": 2.76}, "top_over_the_free_atom_eV": {"r²SCAN+rVV10": -2.02, "HSE06+D3(BJ)": -2.27, "rev-vdW-DF2": -1.96, "RPBE+D3(0)": -1.91}}, "agreement": {"barrier_from_above": "The 4 functionals span 0.16 eV (21% of r²SCAN+rVV10's value), and agree on the sign.", "binding_energy": "The 4 functionals span 0.27 eV (10% of r²SCAN+rVV10's value), and agree on the sign.", "top_over_the_free_atom": "The 4 functionals span 0.36 eV (18% of r²SCAN+rVV10's value), and agree on the sign."}, "landing_from_above": {"height_A": 1.71, "nearest_neighbours_A": {"S": [1.83, 1.84, 1.91], "Mo": [2.12]}, "moment_in_the_guest's_paw_sphere_muB": 0.03, "guest_bader_charge_e": 1.22, "largest_move_of_a_sheet_atom_A": 0.42, "sheet_bonds_opened": ["Mo–S from 2.41 to 2.94 Å", "Mo–S from 2.41 to 2.98 Å"], "cell_moment_muB": {"r²SCAN+rVV10": 1.0, "HSE06+D3(BJ)": 1.0, "rev-vdW-DF2": 1.0, "RPBE+D3(0)": 1.0}, "gap_between_the_cells_levels_at_Γ_eV": {"r²SCAN+rVV10": 0.78, "HSE06+D3(BJ)": 1.45}}, "top_of_the_path": {"height_A": 1.07, "nearest_neighbours_A": {"S": [1.88, 1.88, 1.93], "Mo": [2.29, 2.31, 2.31]}, "moment_in_the_guest's_paw_sphere_muB": 0.01, "guest_bader_charge_e": 0.8, "largest_move_of_a_sheet_atom_A": 0.23, "cell_moment_muB": {"r²SCAN+rVV10": 1.0, "HSE06+D3(BJ)": 1.0, "rev-vdW-DF2": 1.0, "RPBE+D3(0)": 1.0}, "energy_of_deforming_the_sheet_alone_eV": 1.45}, "path": {"about": "From above to below, in r²SCAN+rVV10 on the quicker settings and the coarser mesh. Energies count from the landing from above, and the images' include the smearing's entropy. Images are only roughly relaxed, on springs, and can lie a few per cent over a saddle. Of two humps in a hop that mirror each other only one was climbed.", "steps": [{"minimum_eV": 0.0, "height_A": 1.71, "nearest_neighbours_A": {"S": [1.83, 1.84, 1.91], "Mo": [2.12]}}, {"hop": "climbed", "top_eV": 0.45, "images_height_A": [1.71, 1.55, 1.49, 1.42, 1.59, 1.7, 1.77], "images_eV": [0.0, 0.12, 0.22, 0.23, 0.33, 0.45, 0.42], "images_cell_moment_muB": [1.0, 1.0, 1.0, 1.0, 1.0, 1.0, 1.0]}, {"minimum_eV": 0.42, "height_A": 1.77, "nearest_neighbours_A": {"S": [1.81, 1.81, 1.85], "Mo": [2.5, 2.55, 2.55]}}, {"hop": "climbed", "top_eV": 0.71, "images_height_A": [1.77, 1.71, 1.07, 0.41, 0.0, -0.44, -0.86, -1.27, -1.77], "images_eV": [0.42, 0.51, 0.71, 0.42, 0.48, 0.41, 0.5, 0.56, 0.42], "images_cell_moment_muB": [1.0, 3.0, 1.0, 1.0, 1.0, 1.0, 1.0, 3.0, 1.0], "its_top_is_a_crossing_of_the_states_of_muB": [1, 3], "its_dips_relaxed": [{"minimum_eV": 0.38, "height_A": 0.56, "nearest_neighbours_A": {"S": [1.94, 1.94], "Mo": [2.04, 2.2, 2.2]}}, {"minimum_eV": 0.38, "height_A": -0.56, "nearest_neighbours_A": {"S": [1.94, 1.94], "Mo": [2.04, 2.2, 2.2]}}]}, {"minimum_eV": 0.42, "height_A": -1.77, "nearest_neighbours_A": {"S": [1.81, 1.81, 1.85], "Mo": [2.5, 2.55, 2.55]}}, {"hop": "a copy of another by symmetry", "top_eV": 0.45, "images_height_A": [-1.77, -1.7, -1.59, -1.42, -1.49, -1.55, -1.71], "images_eV": [0.42, 0.45, 0.33, 0.23, 0.22, 0.12, 0.0], "images_cell_moment_muB": [1.0, 1.0, 1.0, 1.0, 1.0, 1.0, 1.0]}, {"minimum_eV": 0.0, "height_A": -1.71, "nearest_neighbours_A": {"S": [1.83, 1.84, 1.91], "Mo": [2.12]}}]}, "structures": {"about": "Cartesian positions in Å, from r²SCAN+rVV10, of the guest and then of 24 of the sheet's atoms about its way.", "cell": [[14.29, 8.25, 0.0], [-14.29, 8.25, 0.0], [0.0, 0.0, 17.0]], "empty": ["Mo 3.17 1.83 0.00", "S -3.18 3.67 1.56", "S -3.18 3.67 -1.56", "Mo 0.00 1.83 0.00", "S 1.59 0.92 1.56", "S 1.59 0.92 -1.56", "Mo -1.59 4.58 0.00", "S 0.00 3.67 1.56", "S 0.00 3.67 -1.56", "Mo 1.59 4.58 0.00", "S 3.18 3.67 1.56", "S 3.18 3.67 -1.56", "Mo 0.00 -3.67 0.00", "Mo -1.59 -0.92 0.00", "S 0.00 -1.83 1.56", "S 0.00 -1.83 -1.56", "Mo 1.59 -0.92 0.00", "S 3.18 -1.83 1.56", "S 3.18 -1.83 -1.56", "S -3.18 -1.83 1.56", "S -3.18 -1.83 -1.56", "Mo -3.18 1.83 0.00", "S -1.59 0.92 1.56", "S -1.59 0.92 -1.56"], "landing_from_above": ["B -0.01 1.67 1.69", "Mo 3.16 1.84 -0.01", "S -3.18 3.68 1.54", "S -3.20 3.66 -1.58", "Mo 0.01 1.91 -0.41", "S 1.64 0.87 1.80", "S 1.67 0.86 -1.65", "Mo -1.62 4.58 -0.06", "S 0.00 3.57 1.48", "S 0.00 3.84 -1.73", "Mo 1.62 4.58 -0.06", "S 3.18 3.67 1.54", "S 3.20 3.66 -1.58", "Mo 0.00 -3.68 0.02", "Mo -1.58 -0.92 0.02", "S 0.00 -1.85 1.57", "S 0.00 -1.84 -1.54", "Mo 1.58 -0.93 0.01", "S 3.17 -1.83 1.57", "S 3.17 -1.84 -1.55", "S -3.17 -1.83 1.58", "S -3.17 -1.84 -1.54", "Mo -3.16 1.83 0.00", "S -1.65 0.86 1.82", "S -1.66 0.86 -1.64"], "top_of_the_path": ["B 0.00 0.03 1.12", "Mo 3.17 1.83 0.00", "S -3.17 3.68 1.55", "S -3.16 3.65 -1.56", "Mo 0.00 2.06 0.05", "S 1.57 0.90 1.67", "S 1.55 0.90 -1.48", "Mo -1.57 4.62 0.00", "S 0.00 3.80 1.64", "S 0.00 3.73 -1.61", "Mo 1.57 4.62 0.00", "S 3.17 3.68 1.55", "S 3.16 3.65 -1.56", "Mo 0.00 -3.67 0.00", "Mo -1.74 -1.03 0.04", "S 0.00 -1.83 1.65", "S 0.00 -1.82 -1.51", "Mo 1.74 -1.03 0.04", "S 3.28 -1.90 1.62", "S 3.23 -1.86 -1.60", "S -3.28 -1.90 1.62", "S -3.23 -1.86 -1.60", "Mo -3.17 1.83 0.00", "S -1.57 0.90 1.67", "S -1.55 0.90 -1.48"]}, "run_times": ["r²SCAN+rVV10 relaxations of the perfect sheet's unit in VASP, at eight lattice constants (3 atoms): 1,317 s on 8 vCPUs (AMD EPYC).", "r²SCAN+rVV10 relaxation in VASP, with any trials of other spin states, 11 runs (81 to 82 atoms): 344 to 11,936 s each on 32 vCPUs (AMD EPYC, Intel Xeon).", "a search for resting places and paths, by the learned potential PET-MAD-S 1.6 (82 atoms): 615 s on 8 vCPUs (Intel Xeon).", "r²SCAN+rVV10 relaxation of one image across its path, in VASP, 23 runs (82 atoms): 1,970 to 10,135 s each on 16 vCPUs (AMD EPYC, Intel Xeon).", "r²SCAN+rVV10 search for a saddle in VASP, which didn't settle (82 atoms): 26,026 s on 32 vCPUs (Intel Xeon).", "r²SCAN+rVV10 search for the lowest crossing of two spin states, in VASP, 5 runs (82 atoms): 3,868 to 13,935 s each on 32 vCPUs (AMD EPYC, Intel Xeon).", "r²SCAN+rVV10 search for a saddle in VASP, with the guest's vibrations and any trials of other spin states there, 2 runs (82 atoms): 7,755 to 20,046 s each on 32 vCPUs (AMD EPYC).", "single points in VASP, with any trials of other spin states, by r²SCAN+rVV10, rev-vdW-DF2, RPBE+D3(0), 4 runs (81 to 82 atoms): 3,382 to 18,396 s each on 16 vCPUs (AMD EPYC, Intel Xeon).", "single points in VASP, with any trials of other spin states, by r²SCAN+rVV10, HSE06+D3(BJ), 4 runs (81 to 82 atoms): 1,816 to 6,132 s each on 32 vCPUs (AMD EPYC, Intel Xeon).", "single points in VASP, with any trials of other spin states, by r²SCAN+rVV10 (81 atoms): 867 s on 16 vCPUs (AMD EPYC).", "single points in VASP, with any trials of other spin states, by r²SCAN+rVV10, rev-vdW-DF2, RPBE+D3(0) (1 atoms): 1,488 s on 8 vCPUs (AMD EPYC).", "single points in VASP, with any trials of other spin states, by r²SCAN+rVV10, HSE06+D3(BJ) (1 atoms): 680 s on 8 vCPUs (AMD EPYC).", "single points in VASP, with any trials of other spin states, by r²SCAN+rVV10 (1 atoms): 112 s on 8 vCPUs (AMD EPYC)."]}